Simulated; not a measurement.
{"formula": "Sr2(NO3)(OH)3", "space_group": "P-62m", "property": "point defect", "of": {"defect": "F on O's site", "site_is_one_of": [["O", "3f", 0.8102, 0, 0], ["O", "3g", 0.4543, 0, 0.5]]}, "method": {"name": "HSE06 supercell at one k-point, with the atoms held where r²SCAN left them after a search in PBEsol, and corrected for its size", "program": "VASP 6.6.1, with our DFT code for the band gap and the permittivities, and pydefect 0.10.1 for the correction", "known_error": "Twenty donors' levels were 0.13 eV from measured ones on average, but the eight deeper than 0.1 eV were 0.3 off and the worst 1.2; it binds localised holes less deeply than our study in r²SCAN, by up to 2 eV in the widest gaps."}, "notes": ["Charges from +1 to −1 were calculated, in a supercell of 72 atoms whose images lie 9.7 Å apart. There, at one mean-value k-point, away from Γ, VASP relaxed twelve defect structures with PBEsol, and then, with r²SCAN, the best at each charge that the defect held. A relaxation stops, often at its first step in the second functional, once it is predicted to gain under 4 meV more in the first or 8 meV in the second, and that gain is counted. One that runs out of steps may have up to 50 meV left. The size correction (after Kumagai and Oba) uses a static permittivity of 7.8 to 8.8 by axis.", "Only the nearest neighbours are listed, so longer bonds may be left out.", "The remaining notes are on the crystal's structure and ground state.", "The gap in r²SCAN is typically 20 to 30% too narrow, by our tests."], "caution": "Some of these results are doubtful; see the notes after them.", "structure": {"cell": {"a": 6.596, "c": 3.555}, "sites": [["Sr", "2c", "1/3", "2/3", 0], ["N", "1a", 0, 0, 0], ["H", "3g", 0.3082, 0, 0.5], ["O", "3f", 0.8102, 0, 0], ["O", "3g", 0.4543, 0, 0.5]], "relaxed_in": "r²SCAN", "starting_structure": "a measured one from the Crystallography Open Database"}, "values": {"host_band_gap_eV": 4.74, "stable_charges": [1, 0, -1], "transition_levels": [{"charges": "+1/0", "above_valence_band_eV": 1.22, "below_conduction_band_eV": 3.52}, {"charges": "0/-1", "above_valence_band_eV": 1.92, "below_conduction_band_eV": 2.83}]}, "ground_state": {"method": "r²SCAN", "program": "our DFT code", "energy_above_hull_meV_per_atom": 0, "magnetic_order": "none"}, "notes_on_the_results": {"notes": ["VASP then ran HSE06 on three of the defect's structures and on the perfect cell, with the atoms held. Those are the states that were stable in r²SCAN or might become so, and the hybrid hasn't tested any other charge. The valence-band top is the perfect cell's highest level, moved by r²SCAN's step from its k-point to the true top, and the gap of 4.7 eV is HSE06's by our DFT code.", "As the Fermi level rises through the gap, the defect's charge goes from +1 to 0, then −1. (+1/0) lies 1.22 eV above the valence-band top and 3.52 eV below the conduction-band bottom. (0/−1) lies 1.92 eV above the valence-band top and 2.83 eV below the conduction-band bottom.", "Counting from the valence-band top, the study from r²SCAN's energies, in the same gap, has (+1/0) unsettled at 0.27 eV; (0/−1) at 2.84 eV. That study's energy at a charge of 0 isn't plain r²SCAN's, whose self-interaction tends to spread a carrier. The trapped hole's energy is taken from its orbital, as calculated in the same structure without that carrier.", "At a charge of +1, it has 1 N at 1.53 Å, where O had 1 N at 1.25 Å, and lies 0.3 Å off the site. At a charge of 0, with one unpaired electron and 88% of the atoms' spin on one N and two O, it has 1 N at 2.14 Å, 2 Sr at 2.44 Å and 4 H at 2.44 to 2.48 Å, where O had 1 N at 1.25 Å and 4 H at 2.51 Å, and lies 0.4 Å off the site. At a charge of −1, it has 2 Sr at 2.37 Å, 4 H at 2.40 to 2.51 Å, 1 N at 2.41 Å and 4 O at 2.75 Å, where O had 1 N at 1.25 Å, 4 O at 2.17 to 2.94 Å and 4 H at 2.51 Å, and lies 0.5 Å off the site, and one N atom has moved 0.7 Å away from the defect's site.", "At a charge of 0, HSE06 leaves a force of 2.2 eV/Å, net of any in the perfect cell, on an atom, so that state might gain up to some tenths of an eV by relaxing. With self-interaction taken out, the study in r²SCAN traps a hole 2.84 eV from the valence-band top, at a charge of 0. Methods can differ by half an eV or more on such a carrier, even on one structure.", "It didn't settle on every site, so a lower one may have been missed.", "In the study in r²SCAN, the last hole at a charge of +1 is bound hardly more deeply, if at all, than one that traps itself in the perfect crystal, which gains 0.91 eV with its self-interaction avoided. So it may belong or pass to the host, and that charge may not be stable. HSE06 often makes so wide a gap too narrow, by a few tenths of an eV or, in the widest, by over 2 eV, so levels may lie further from one edge or both than is given, and one just inside the true gap may be missed."]}, "run_times": {"this_property": ["Our DFT code, r²SCAN single point (12 atoms, 112 k-points): 6 s on 4 vCPUs (AMD EPYC).", "Our DFT code, HSE06 single point with band energies (12 atoms, 54 k-points, bands at 2 k-points): 23 s on 16 vCPUs (AMD EPYC).", "Our DFT code, r²SCAN single point with band energies (12 atoms, 200 k-points, bands at 4 k-points): 7 s on 4 vCPUs (AMD EPYC).", "Our DFT code, r²SCAN DFPT Γ-point phonons, permittivity and Born charges with their ground state (12 atoms, 112 k-points, further k-points of its own for the field's response): 17 s on 16 vCPUs (AMD EPYC).", "pydefect, finite-size charge corrections, 18 runs: 2 to 4 s each on 4 vCPUs, summing to 45 s.", "Its runs, timed or not, include those on the perfect crystal, and the semilocal search for the defect's structures."]}}